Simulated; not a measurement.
{"formula": "MgInAlF6", "space_group": "P312", "property": "second-order optical susceptibility", "method": {"name": "r²SCAN perturbation theory to third order, for the electrons at low frequency with the ions held", "program": "The DFT code, with our own scripts for the figures over directions", "known_error": "In our tests on 17 crystals with gaps over 1.5 eV in r²SCAN, a main entry was typically 15% from the one measured with infrared light and at worst 3 times it, in NaNO₂, and small entries were far rougher."}, "notes": ["The response has local fields but no excitons, and keeps r²SCAN's own gap, which is about 4.7 eV on its k-mesh, though a mesh can miss the band edges.", "d is half of χ⁽²⁾, in Voigt's notation with x along a and z along c. Symmetry, and Kleinman's at low frequency, gives the entries that aren't listed, and all change sign in the inverted crystal.", "A powder's d is Kurtz and Perry's root mean square over orientations, which ignores phase matching. The largest d is a size, without its sign.", "Miller's ratio is the powder's d over the cube of the mean linear susceptibility.", "A direction in square brackets is a lattice vector's.", "The remaining notes are on the crystal's structure and ground state.", "The gap of a halide in r²SCAN is typically 25 to 35% too narrow, by our tests."], "values": {"powder_d_pm_per_V": 0.27, "largest_d_with_pump_and_harmonic_polarised_alike_pm_per_V": 0.39, "light_polarised_for_that_d": "along [1 −1 0]", "d_pm_per_V": {"d22": 0.39}, "refractive_indices_for_light_polarised": {"across c": 1.526, "along c": 1.527}, "miller_ratio_pm_per_V": 0.115}, "structure": {"cell": {"a": 5.108, "c": 6.015}, "sites": [["Mg", "1a", 0, 0, 0], ["In", "1d", "1/3", "2/3", 0.5], ["Al", "1e", "2/3", "1/3", 0], ["F", "6l", 0.3584, 0.0568, 0.8297]], "relaxed_in": "r²SCAN", "starting_structure": "a calculated one from the Alexandria database"}, "ground_state": {"method": "r²SCAN", "program": "dft", "energy_above_hull_meV_per_atom": 49, "magnetic_order": "none"}, "run_times": {"this_property": ["r²SCAN DFPT Raman tensors and χ⁽²⁾ with their ground state (9 atoms, 3×3×3 k-mesh, 4×4×4 k-mesh for the density and further k-points of its own for the field's response): 26 s on 16 vCPUs (AMD EPYC)."]}}